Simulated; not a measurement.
{"formula": "Sn(SeO3)2", "space_group": "P2_1/c", "property": "point defect", "of": {"defect": "F on O's site", "site": ["O", "4e", 0.2782, 0.1567, 0.1984]}, "method": {"name": "DD-RSH-CAM supercell at one k-point, with the atoms held where r²SCAN left them after a search in PBEsol, and corrected for its size", "program": "VASP 6.6.1, with our DFT code for the band gap and the permittivities, and pydefect 0.10.1 for the correction", "known_error": "Seventeen donors' levels were 0.19 eV from measured ones on average, but the six deeper than 0.1 eV were 0.4 off and the worst 1.7."}, "notes": ["VASP then ran DD-RSH-CAM on three of the defect's structures and on the perfect cell, with the atoms held. Those are the states that were stable in r²SCAN or might become so, and the hybrid hasn't tested any other charge. The valence-band top is the perfect cell's highest level, moved by r²SCAN's step from its k-point to the true top, and the gap of 6.7 eV is DD-RSH-CAM's by our DFT code. These values leave out spin–orbit coupling, which hardly changes the ground state's gap. DD-RSH-CAM's share of exact exchange falls from 100% at short range to 30% at long range, which is the inverse of the crystal's electronic permittivity, and is half way between at 0.4 Å.", "Only the nearest neighbours are listed, so longer bonds may be left out.", "In our tests on nine oxides of Zn, Cd or main-group metals, DD-RSH-CAM's gap was always wider than the measured one, by 0.7 eV on average. So this gap may be too wide, and levels may lie nearer one edge or both than is given.", "The remaining notes are on the crystal's structure and ground state.", "The gap in r²SCAN is typically 20 to 30% too narrow, by our tests."], "caution": "Some of these results are doubtful; see the notes after them.", "structure": {"cell": {"a": 4.811, "b": 8.594, "c": 7.036, "beta": 111.43}, "sites": [["Sn", "2a", 0, 0, 0], ["Se", "4e", 0.3616, 0.1509, 0.6883], ["O", "4e", 0.0827, 0.0646, 0.7433], ["O", "4e", 0.2782, 0.1567, 0.1984], ["O", "4e", 0.3493, 0.6538, 0.5794]], "relaxed_in": "r²SCAN", "starting_structure": "a calculated one from the Materials Project"}, "values": {"host_band_gap_eV": 6.74, "stable_charges": [1, 0, -1], "transition_levels": [{"charges": "+1/0", "above_valence_band_eV": 3.4, "below_conduction_band_eV": 3.35}, {"charges": "0/-1", "above_valence_band_eV": 4.95, "below_conduction_band_eV": 1.79}]}, "ground_state": {"method": "r²SCAN", "program": "our DFT code", "energy_above_hull_meV_per_atom": 0, "magnetic_order": "none"}, "notes_on_the_results": {"notes": ["Charges from +1 to −1 were calculated, in a supercell of 54 atoms whose images lie 9.6 Å apart. There, at one mean-value k-point, away from Γ, VASP relaxed 13 defect structures with PBEsol, and then, with r²SCAN, the best at each charge that the defect held. A relaxation stops, often at its first step in the second functional, once it is predicted to gain under 4 meV more in the first or 8 meV in the second, and that gain is counted. One that runs out of steps may have up to 50 meV left. The size correction (after Kumagai and Oba) uses a static permittivity of 5.3 to 12.5 by axis. Of three sites it is on the one that is lowest at a charge of +1, by 0.00 and 0.18 eV in PBEsol. Its other charges were started only there, and on another site its levels may differ.", "As the Fermi level rises through the gap, the defect's charge goes from +1 to 0, then −1. (+1/0) lies 3.40 eV above the valence-band top and 3.35 eV below the conduction-band bottom. (0/−1) lies 4.95 eV above the valence-band top and 1.79 eV below the conduction-band bottom.", "Counting from the valence-band top, the study from r²SCAN's energies, in HSE06's gap of 5.0 eV, has (+1/0) at 2.46 eV; (0/−1) at 3.67 eV. That puts (+1/0) 2.49 eV and (0/−1) 1.28 eV below HSE06's conduction-band bottom.", "At a charge of +1, it has 1 Se at 1.99 Å and 1 Sn at 2.11 Å, where O had 1 Se at 1.71 Å and 1 Sn at 2.05 Å, and lies 0.3 Å off the site. At a charge of 0, with one unpaired electron and 67% of the atoms' spin on one Se, it has 1 Sn at 1.97 Å, where O had 1 Se at 1.71 Å and 1 Sn at 2.05 Å (of which 1 Se is now 2.56 Å away), and lies 0.3 Å off the site. At a charge of −1, it has 1 Sn at 1.96 Å, where O had 1 Se at 1.71 Å and 1 Sn at 2.05 Å (of which 1 Se is now 2.82 Å away), and lies 0.5 Å off the site, and one Se atom has moved 0.7 Å away from the defect's site.", "At a charge of −1, DD-RSH-CAM leaves a force of 1.5 eV/Å, net of any in the perfect cell, on an atom, so that state might gain up to some tenths of an eV by relaxing.", "Another form of this crystal is 3 meV per atom lower, so this one may be unstable to a distortion that this supercell can't hold."]}, "run_times": {"this_property": ["Our DFT code, r²SCAN DFPT permittivity and Born charges with their ground state (18 atoms, 40 k-points, further k-points of its own for the field's response): 23 s on 16 vCPUs (Intel Xeon).", "Our DFT code, RPA@r²SCAN dielectric matrix at one q-point with its ground state (18 atoms, 3 k-points, 1,130 empty bands, 150 eV screening cutoff): 25 s on 16 vCPUs (AMD EPYC).", "Our DFT code, DD-RSH-CAM single point (18 atoms, 24 k-points): 46 s on 16 vCPUs (AMD EPYC).", "Our DFT code, DD-RSH-CAM's screened stand-in single point with band energies (18 atoms, 24 k-points, bands at 2 k-points): 66 s on 16 vCPUs (AMD EPYC).", "Our DFT code, r²SCAN single point (18 atoms, 40 k-points): 13 s on 4 vCPUs (AMD EPYC).", "Our DFT code, HSE06 single point with band energies (18 atoms, 24 k-points, bands at 2 k-points): 61 s on 16 vCPUs (AMD EPYC).", "Our DFT code, r²SCAN single point with band energies (18 atoms, 72 k-points, bands at 4 k-points): 25 s on 4 vCPUs (AMD EPYC).", "Our DFT code, r²SCAN DFPT Γ-point phonons, permittivity and Born charges with their ground state (18 atoms, 40 k-points, further k-points of its own for the field's response): 45 s on 16 vCPUs (AMD EPYC).", "pydefect, finite-size charge corrections, 14 runs: 2 to 3 s each on 4 vCPUs, summing to 29 s.", "Its runs, timed or not, include those on the perfect crystal, and the semilocal search for the defect's structures."]}}